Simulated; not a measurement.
{"formula": "Li2Pt3Sb2", "space_group": "R3m", "property": "Mössbauer parameters", "of": {"nucleus": "121Sb"}, "method": {"name": "r²SCAN", "program": "dft", "known_error": "In our tests its isomer shifts missed 16 measured ones by 0.5 mm/s on average, and its quadrupole couplings missed 83 measured ones of various elements, three of them Sb's, by 10% in the median."}, "notes": ["The parameters are for atoms at rest. Velocities are for the γ ray of 37.13 keV. The coupling is eQVzz, for the ground level's tabulated quadrupole moment Q of −543 mb (Stone, IAEA, INDC(NDS)-0833, 2021). A site's number counts its element's sites in the structure's order.", "The isomer shift is against InSb, from the density at the nucleus by a straight line that is fitted to the measured shifts of 16 sites. In our tests that line put InSb itself at +0.47 mm/s, and not at zero. How well it ranks similar crystals hasn't been tested.", "Spin–orbit coupling is left out, which can move the gradients at and beside Pt and Sb. In our tests it moved some heavy elements' by next to nothing, and Bi's in Bi₂Se₃ by over half."], "structure": {"cell": {"a": 4.415, "c": 21.539}, "sites": [["Li", "3a", 0, 0, 0], ["Li", "3a", 0, 0, 0.4864], ["Pt", "3a", 0, 0, 0.123], ["Pt", "3a", 0, 0, 0.6179], ["Pt", "3a", 0, 0, 0.8684], ["Sb", "3a", 0, 0, 0.2493], ["Sb", "3a", 0, 0, 0.7417]], "relaxed_in": "r²SCAN", "starting_structure": "a calculated one from the Open Quantum Materials Database"}, "values": {"sites": {"Sb1": {"isomer_shift_mm_per_s": 2.13, "quadrupole_coupling_mm_per_s": -0.73, "Vzz_1e21_V_per_m2": 1.65, "asymmetry": 0, "Vzz_axis": "along c (towards a neighbouring Pt)"}, "Sb2": {"isomer_shift_mm_per_s": 0.94, "quadrupole_coupling_mm_per_s": 1.89, "Vzz_1e21_V_per_m2": -4.31, "asymmetry": 0, "Vzz_axis": "along c (towards a neighbouring Pt)"}}, "mean_isomer_shift_mm_per_s": 1.54}, "ground_state": {"method": "r²SCAN", "program": "dft", "energy_above_hull_meV_per_atom": 57, "magnetic_order": "none"}, "notes_on_the_results": {"notes": ["By Löwdin's projections, Sb1's valence shell holds 1.59 s and 3.54 p electrons, of which the p orbital along the axis of Vzz holds 1.17 electrons, and the two across it 1.18 each on average; Sb2's valence shell holds 1.65 s and 3.54 p electrons, of which the p orbital along the axis of Vzz holds 1.19 electrons, and the two across it 1.17 each on average. These counts move charge from anions to cations, so they compare only between sites with like neighbours, and to about 0.03 electron. In our tests an imbalance of under 0.2 electron followed the gradient poorly. In a few test crystals an s electron was worth about −19 mm/s of shift, and a p electron +1."]}, "run_times": {"this_property": ["r²SCAN single point with electric field gradients (7 atoms, 4,000 k-points): 19 s on 16 vCPUs (Intel Xeon).", "r²SCAN single point with electric field gradients (7 atoms, 1,728 k-points): 62 s on 4 vCPUs (Intel Xeon).", "r²SCAN single point (7 atoms, 864 k-points): 33 s on 4 vCPUs (Intel Xeon).", "Together these used 11 vCPU-minutes."]}}